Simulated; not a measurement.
{"formula": "Na3InS3", "space_group": "C2/c", "property": "relaxed structure and formation energy", "method": {"name": "r²SCAN+rVV10", "program": "our DFT code", "known_error": "On compounds with a large volume per atom in our tests, it missed measured formation enthalpies by 0.06 eV per atom and volumes by 1.7% on average. Its competing phases and elements may have used any of our builds. Put on one zero, their energies agreed within 0.13 meV per atom in nine of ten, but about one magnetic run in fifty ended in another state."}, "notes": ["A learned potential took the relaxation's first steps, and DFT finished it. No distortion of lower symmetry was looked for, except any that an order of spins or orbitals brings, so the crystal may be unstable against one.", "The hull is built from a list of measured and predicted phases of these elements, in the same method. Most of those were relaxed by a learned potential and then loosely by DFT, which in a few left the potential's cell as it was.", "A label such as Na1 counts that element's sites, in the structure's order.", "The formation energy is relative to bcc Na, fcc In and orthorhombic S₈.", "The gap in r²SCAN+rVV10 is typically 20 to 30% too narrow, by our tests."], "structure": {"cell": {"a": 15.806, "b": 13.432, "c": 7.34, "beta": 117.96}, "sites": [["Na", "4e", 0, 0.0635, 0.25], ["Na", "4e", 0, 0.7764, 0.25], ["Na", "8f", 0.0931, 0.4186, 0.046], ["Na", "8f", 0.2028, 0.0665, 0.0911], ["In", "8f", 0.1727, 0.2443, 0.598], ["S", "8f", 0.1061, 0.3895, 0.6836], ["S", "8f", 0.1166, 0.0889, 0.6751], ["S", "8f", 0.1468, 0.2352, 0.2333]], "relaxed_in": "r²SCAN+rVV10", "before_relaxation": {"source": "a measured one from the Crystallography Open Database", "space_group": "C2/c", "cell": {"a": 15.945, "b": 13.456, "c": 7.358, "beta": 117.41}, "sites": [["Na", "4e", 0, 0.0653, 0.25], ["Na", "4e", 0, 0.7773, 0.25], ["Na", "8f", 0.092, 0.4186, 0.0454], ["Na", "8f", 0.2031, 0.0664, 0.0869], ["In", "8f", 0.1728, 0.2448, 0.597], ["S", "8f", 0.1066, 0.3886, 0.6823], ["S", "8f", 0.1169, 0.0901, 0.6718], ["S", "8f", 0.1498, 0.2361, 0.2381]]}}, "values": {"formation_energy_eV_per_atom": -1.179, "energy_above_hull_meV_per_atom": 17, "cohesive_energy_eV_per_atom": 3.36, "band_gap_eV": 2.79, "gap_is_direct": true, "least_direct_gap_eV": 2.79, "density_g_per_cm3": 2.7, "volume_Å3_per_atom": 24.58, "magnetic_order": "none", "dimensions_of_bonding": 3, "is_polar": false, "nearest_neighbours_Å": {"In–S": 2.43, "Na–S": 2.71}, "neighbours": {"Na1": "6 S (2 at 2.80, 2 at 2.97 and 2 at 3.31 Å) [NaS₆ octahedron, uneven bonds, angles 81 to 99°]", "Na2": "6 S (2 at 2.82, 2 at 2.96 and 2 at 3.21 Å) [NaS₆ octahedron, uneven bonds, angles 83 to 100°]", "Na3": "4 S at 2.74 to 2.82 Å [NaS₄, with angles of 88 to 135°]", "Na4": "4 S at 2.71 to 2.81 Å [NaS₄, with angles of 93 to 124°]", "In": "4 S at 2.43 to 2.54 Å [InS₄ tetrahedron, angles 96 to 116°]", "S1 and S2": "1 In at 2.43 to 2.44 Å and 5 Na at 2.71 to 2.97 Å", "S3": "2 In at 2.51 and 2.54 Å and 4 Na (2 at 2.75 to 2.81 and 2 at 3.21 to 3.31 Å)"}, "shortest_distances_of_other_pairs_Å": {"Na–Na": 3.28, "Na–In": 3.37, "In–In": 3.37}, "lowest_mixture_of_other_formulas": [{"formula": "Na5InS4", "space_group": "P2_1/m", "share_of_atoms": 0.714, "formation_energy_eV_per_atom": -1.226, "structure_is_from": "the Materials Project"}, {"formula": "NaInS2", "space_group": "R-3m", "share_of_atoms": 0.286, "formation_energy_eV_per_atom": -1.121, "structure_is_from": "the Materials Project"}], "energy_above_that_mixture_meV_per_atom": 17}, "measured": ["Measured at an unlisted temperature: a = 15.945 Å, b = 13.456 Å, c = 7.358 Å and β = 117.41° (Eisenmann and Hofmann, Zeitschrift für Kristallographie 197, 151, 1991; COD 8104475). The relaxed volume is 1.8% smaller. In the measured cell, the relaxed fractional coordinates put every atom within 0.05 Å of its measured place.", "Measured: volume 25.03 Å³/atom (diffraction)."], "notes_on_the_results": {"notes": ["Through its 4 to 6 S, each Na shares faces with 0 to 2 Na, edges with 2 to 9 Na and 0 to 2 In, and corners with 4 to 9 Na (Na–S–Na 84 to 169°) and 3 to 5 In. Through its 4 S, In shares edges with 3 Na and 1 In, and corners with 12 Na.", "Only estimates put some other structures of this formula higher, so one may still be lower. They rest partly on a stored DFT result in ABINIT's r²SCAN, shifted by a fit to the scale of our DFT code's r²SCAN+rVV10, and partly on a structure that a learned potential relaxed, and DFT didn't. The nearest are in space groups P2_1/c and C2/m, and are estimated to lie about 40 and 55 meV per atom higher.", "The relaxed crystal is itself among the listed phases, one from the Materials Project, and the Materials Project or the COD lists a sample in its space group.", "No moments survive from a start with parallel spins.", "The band gap is direct, at Γ."]}, "run_times": {"relaxation_and_ground_state": ["Our DFT code, r²SCAN+rVV10 single point, 2 runs (28 atoms): 12 s (18 k-points, spin-polarised) and 14 s (75 k-points) on 16 vCPUs (AMD EPYC).", "Our DFT code, r²SCAN+rVV10 relaxation (28 atoms, 18 k-points, 5 steps): 12 s on 16 vCPUs (AMD EPYC).", "Our DFT code, r²SCAN+rVV10 single point with band energies, 2 runs (28 atoms, 18 k-points): 8 s (bands at 5 k-points) and 21 s (bands at 62 k-points) on 16 vCPUs (AMD EPYC).", "Together these used 18 vCPU-minutes."]}}